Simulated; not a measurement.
{"reaction": "BMe(OMe)2 → B(OMe)2 + Me", "what": "Loss of Me from dimethoxy(methyl)borane as a radical, in the gas", "ligands": {"Me": "methyl", "OMe": "methoxo"}, "about": "Each species is calculated as one uncharged molecule in vacuum, in its lowest form found, whatever its form in a real solid, liquid or vapour. Molecules are chosen to fill series, and some have never been made.", "series": ["Loss of Me from MMe(OMe)2 as a radical, in the gas", "Loss of Me from BMeZ2 as a radical, in the gas", "Loss of Me from BMeₙ(OMe)₃₋ₙ as a radical, in the gas"], "method": {"program": "The DFT code, in Gaussian basis sets, with all electrons and scalar relativity (X2C).", "structures": "Shapes, conformers and spins were searched with the learned potential OrbMol-v2. The lowest few of each spin were then relaxed in PBE0-D3(BJ), which also gave the harmonic vibrations. That used x2c-TZVPPall on C and H, and the energies' basis on other atoms.", "energies": "Single points on those structures, each with a search for lower electronic states, in x2c-TZVPPall (quadruple zeta from K on) with added diffuse functions, and with no counterpoise correction. Open shells are unrestricted, and so is a singlet where that lowers it. Each species has the spin that is lowest in ωB97M-V, which is the main method. ωB97M(2) is a double hybrid.", "CCSD(T)": "On restricted Hartree–Fock orbitals, in x2c-TZVPPall, plus MP2's change on going to x2c-QZVPPall with added diffuse functions. Hf to Hg instead have cc-pwCVTZ-PP and cc-pwCVQZ-PP, with core potentials. The valence is correlated, with any shells just under it, and the rest is frozen. It isn't extrapolated to a complete basis.", "thermal_terms": "An ideal gas at 1 bar, of rigid rotors with PBE0-D3(BJ)'s unscaled harmonic vibrations. The entropy of modes under about 100 cm⁻¹ is damped by Grimme's formula. Only one conformer counts, so entropies and free energies of floppy molecules are rough. All the methods share these terms, and the spin–orbit shift.", "charges_and_bond_orders": "Intrinsic charges and spin populations come from the DFT code's own form of intrinsic atomic orbitals, and bond orders are Wiberg–Mayer indices in similar orbitals.", "spin_orbit_coupling": "Only degenerate radicals' first-order lowering is counted, from their PBE0 orbitals, or for a free atom from the DFT code's built-in PBE atom."}, "check_against_measurements": "This reaction counts as unchecked, as the check had too few cases like it. On 36 measured main-group bond enthalpies (nearly all to H, halogens or alkyls, and none of them to Ga or In), ωB97M-V is off by a mean of 10 kJ/mol (3.1%), and passes the marks that were set beforehand.", "check_of_the_search": "Of 139 random reactions that were searched again, with 2.5 times the effort and other random starts, 0 of 263 species and 2 of 32 saddles came out over 4 kJ/mol lower. The largest fall in a barrier was 41 kJ/mol (13%). The reaction enthalpies moved by a mean of 0.1 kJ/mol (0.04%). That leaves out 1 whose repeat hadn't ended.", "products_less_reactants": {"enthalpy_at_298_K_kJ_per_mol": {"ωB97M-V": 452.7, "PBE0-D3(BJ)": 430.7, "r²SCAN-D4": 411.7, "ωB97M(2)": 448.4, "CCSD(T)": 440.8}, "agreement": "The 5 values agree on its sign. They span 41 kJ/mol, or 9% of ωB97M-V's.", "its_parts_kJ_per_mol": {"ωB97M-V electronic energy": 470.4, "spin–orbit shift": 0.0, "PBE0-D3(BJ) zero-point energy": -24.1, "heating to 298 K": 6.4}, "PBE0-D3(BJ)_entropy_at_298_K_J_per_mol_K": 161, "ωB97M-V_Gibbs_energy_at_1_bar_kJ_per_mol": {"298 K": 405, "500 K": 371, "700 K": 338}, "D3(BJ)_dispersion's_part_of_PBE0's_value_kJ_per_mol": 7.1}, "the_broken_bond_in_PBE0-D3(BJ)": {"ligand": "Me", "distances_Å": {"B–C": 1.57}, "bond_order": 0.99, "relaxed_force_constant_N_per_m": 377, "ligand's_intrinsic_charge_e": -0.16, "ligand's_Bader_charge_e": -0.65, "electronic_energy_to_part_the_unrelaxed_fragments_kJ_per_mol": 494, "their_relaxation_afterwards_kJ_per_mol": {"the rest": -8, "the ligand": -38}}, "ceilings_on_the_rate": {"method": "A rough ceiling, as no path was searched: the equilibrium constant, times the rate at which the two products would rejoin if every collision of hard spheres 5 Å across did so, and at most kT/h. A barrier to rejoining, a change of spin or the need to line up makes the real rate lower, perhaps by powers of ten. It's the forward rate alone, in the high-pressure limit, so a small molecule at a reactor's pressure can be far slower, and a surface far faster. The rates aren't checked against measurements, and an error of 10 kJ/mol changes one 8-fold at 300 °C. The methods share their entropies, whose error can be tenfold too, and isn't in the spread.", "200 °C": {"log10_of_the_rate_per_s": {"ωB97M-V": -31.5, "PBE0-D3(BJ)": -29.0, "r²SCAN-D4": -26.9, "ωB97M(2)": -31.0, "CCSD(T)": -30.1}, "spread_across_methods_in_powers_of_ten": 4.5, "in_ωB97M-V": {"set_by": "the products' parting", "ΔH_kJ_per_mol": 454, "log10_of_the_prefactor_of_exp(−ΔH/RT)_per_s": 18.6}}, "300 °C": {"log10_of_the_rate_per_s": {"ωB97M-V": -22.7, "PBE0-D3(BJ)": -20.7, "r²SCAN-D4": -19.0, "ωB97M(2)": -22.3, "CCSD(T)": -21.6}, "spread_across_methods_in_powers_of_ten": 3.7, "in_ωB97M-V": {"set_by": "the products' parting", "ΔH_kJ_per_mol": 454, "log10_of_the_prefactor_of_exp(−ΔH/RT)_per_s": 18.6}}, "400 °C": {"log10_of_the_rate_per_s": {"ωB97M-V": -16.6, "PBE0-D3(BJ)": -14.9, "r²SCAN-D4": -13.4, "ωB97M(2)": -16.3, "CCSD(T)": -15.7}, "spread_across_methods_in_powers_of_ten": 3.2, "in_ωB97M-V": {"set_by": "the products' parting", "ΔH_kJ_per_mol": 453, "log10_of_the_prefactor_of_exp(−ΔH/RT)_per_s": 18.6}}}, "species": [{"species": "BMe(OMe)2", "name": "dimethoxy(methyl)borane", "formula": "C3H9BO2", "spin": "singlet", "starts_relaxed": {"by the learned potential": 32, "by DFT, until clearly higher": 1}, "in_PBE0-D3(BJ)": {"bonds_to_the_centre": [{"ligand": "Me", "count": 1, "distances_Å": {"B–C": 1.57}, "bond_order": 0.99, "relaxed_force_constant_N_per_m": 377, "ligand's_intrinsic_charge_e": -0.16}, {"ligand": "OMe", "count": 2, "distances_Å": {"B–O": 1.36}, "bond_order": 1.13, "relaxed_force_constant_N_per_m": 622, "ligand's_intrinsic_charge_e": -0.21}], "angles_degrees": {"C–B–O": [119, 124], "O–B–O": [117]}, "centre's_charge_e": {"intrinsic": 0.58, "Bader": 2.24}, "dipole_moment_D": 1.39, "highest_filled_level_eV": -8.13, "orbital_gap_eV": 7.94, "zero_point_energy_kJ_per_mol": 333.3, "entropy_at_298_K_J_per_mol_K": 369, "strongest_harmonic_infrared_bands_[cm⁻¹,km/mol]": [[1376, 465], [1388, 290], [1517, 154], [3042, 54], [3136, 58]], "atoms_Å": "B 0.000 0.000 0.000; C 1.322 -0.485 -0.693; H 2.086 -0.739 0.041; H 1.730 0.282 -1.358; H 1.144 -1.365 -1.318; C -1.231 0.464 2.017; O -0.057 0.034 1.358; H -1.046 0.408 3.089; H -2.082 -0.174 1.766; H -1.483 1.492 1.749; C -1.151 0.395 -2.093; O -1.115 0.394 -0.686; H -0.968 -0.603 -2.500; H -2.143 0.721 -2.402; H -0.411 1.082 -2.512"}}, {"species": "B(OMe)2", "name": "dimethoxoboron", "formula": "C2H6BO2", "spin": "doublet", "⟨S²⟩_in_ωB97M-V": 0.752, "starts_relaxed": {"by the learned potential": 32, "by DFT, until clearly higher": 2}, "in_PBE0-D3(BJ)": {"bonds_to_the_centre": [{"ligand": "OMe", "count": 2, "distances_Å": {"B–O": 1.341}, "bond_order": 1.22, "relaxed_force_constant_N_per_m": 656, "ligand's_intrinsic_charge_e": -0.18}], "angles_degrees": {"O–B–O": [121]}, "centre's_charge_e": {"intrinsic": 0.36, "Bader": 1.63}, "centre's_intrinsic_spin_population": 0.88, "dipole_moment_D": 1.12, "highest_filled_level_eV": -5.59, "orbital_gap_eV": 4.3, "zero_point_energy_kJ_per_mol": 231.0, "entropy_at_298_K_J_per_mol_K": 335, "strongest_harmonic_infrared_bands_[cm⁻¹,km/mol]": [[994, 98], [1053, 91], [1418, 464], [1543, 433], [3043, 120]], "atoms_Å": "B 0.000 0.000 0.000; C -1.636 -0.512 1.700; O -1.277 -0.137 0.386; H -2.257 0.273 2.134; H -0.755 -0.665 2.326; H -2.214 -1.436 1.656; C 1.645 0.508 -1.692; O 0.310 0.356 -1.255; H 2.355 0.298 -0.889; H 1.788 1.531 -2.042; H 1.824 -0.178 -2.521"}}, {"species": "Me", "name": "methyl radical", "formula": "CH3", "smiles": "[CH3]", "spin": "doublet", "⟨S²⟩_in_ωB97M-V": 0.753}], "run_times": ["search over shapes, conformers and spins, with the learned potential OrbMol-v2, 3 runs (4 to 15 atoms): 14 to 53 s each on 4 vCPUs (AMD EPYC).", "PBE0-D3(BJ) relaxations and vibrations, in the DFT code, 3 runs (4 to 15 atoms): 14 to 90 s each on 4 vCPUs (AMD EPYC, Intel Xeon).", "single points in four functionals, with PBE0's charges and bond orders, in the DFT code, 3 runs (4 to 15 atoms): 15 to 84 s each on 4 vCPUs (AMD EPYC).", "CCSD(T) in a triple-zeta basis, and MP2 in a quadruple-zeta one, in the DFT code (15 atoms): 57 s on 16 vCPUs (AMD EPYC).", "CCSD(T) in a triple-zeta basis, and MP2 in a quadruple-zeta one, in the DFT code (11 atoms): 85 s on 8 vCPUs (AMD EPYC).", "CCSD(T) in a triple-zeta basis, and MP2 in a quadruple-zeta one, in the DFT code (4 atoms): 4 s on 4 vCPUs (AMD EPYC).", "PBE0-D3(BJ) single points of the two unrelaxed fragments, in the DFT code (11 atoms): 6 s on 4 vCPUs (AMD EPYC)."]}